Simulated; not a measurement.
{"what": "Modifying a surface, as before an etch: added Cl, on bare Al(110)", "coverage": "6 Cl atoms in the cell, which is 6.7 per nm², or 3/4 for each (1×1) cell of the unreconstructed face", "series": "The coverage changes, through 1, 2, 4, 6, 8, 12 and 16 in the cell.", "method": "Plane-wave PAW DFT in our DFT code, with a smooth cutoff centred on 570 eV, a shifted 3×4 mesh, a dipole correction, and Gaussian smearing of 0.2 eV, extrapolated to zero. Slabs and gases were relaxed in r²SCAN+rVV10. RPBE and rev-vdW-DF2 are single points on the r²SCAN+rVV10 structures and lattice, and of those only rev-vdW-DF2 has dispersion. The cell keeps the untreated lattice, so a modified layer can be strained. Energies have no zero-point, thermal or spin–orbit terms, and none is a barrier. Each slab's energy had a search for lower electronic states, spin-polarised ones included. Each gas is the lowest of a few shapes, in each functional's own lowest spin, which needn't be the measured ground state.", "starting_surface": "Al₆₄, over 90.0 Å². The slab was cut from the bulk crystal, with 8 atomic layers. The lowest 3 are held at the bulk's places.", "search": "Basin hopping with short anneals, on the learned potentials PET-MAD-XS and PET-MAD-S (1.6), which have no spin, tried 6,311 structures, with the added atoms on the surface, in its bonds and beneath it. From the lowest, 200 more were tried on another learned potential. The lowest structures at a lower coverage (repeated at other sites) and with other added elements were also tried here, first on a learned potential. The surface's own atoms could move, but none was added or lost. A structure didn't count if a molecule had come off, if two like added atoms had bonded, if one lay among the held atoms, or if it stood over 6 Å above the starting top. DFT calculated 20 of them and relaxed 13, with PET-MAD-S choosing the optimiser's steps. DFT ranked them without spin, apart from the few that had a search for lower states. The lowest in this cell needn't be the real surface's form, nor one that it can reach.", "known_errors": "This kind's check against measurements passed for structures, and missed for energies and levels. In r²SCAN+rVV10, 25 bond lengths of adatoms on metals, Si and Ge were off by a mean 1.3% (0.03 Å), and the commonest site was right in all 30 layers, though for I on Ni(100) the lowest structure was a rebuilt one, and not the measured overlayer. It overbound H, O, Cl and I on metals by a mean 12% of the bond to the free atom (0.41 eV in 14 cases, against a mark of 8%), and by 28% in the four with a halogen. On those 14, rev-vdW-DF2 erred by 12% and RPBE by 5%. They take the lowest calculated coverage, which can be below the measured one. In r²SCAN+rVV10, eight changes of a work function, ionisation energy or electron affinity were off by a mean 38% (0.51 eV, against a mark of 25%), and 11 of 12 measured signs were right. The largest error was 87% (2.6 eV), for O on diamond, where the search found a rebuilt layer that the real surface needn't have. Against nine measured enthalpies of reactions among main-group gases, the bare electronic energies were off by a mean 2% (0.16 eV) in r²SCAN+rVV10, 8% in RPBE, 5% in rev-vdW-DF2 and 2% in HSE06. Against four of tungsten's fluorides, which also lack spin–orbit coupling, r²SCAN+rVV10 overbound by a mean 7% (0.9 eV). Removal energies haven't been checked against measurements, and aren't etch rates. They can jump by several eV between coverages, with how well the hole heals. Of about 1,600 whose remaining atoms another calculation also reached, a fifth were over 10% lower with the rest in its lowest known form. RPBE's removal energies can be far below the others'. In one test each on Si, TiN and HfO₂, relaxing the slabs in RPBE at its own volume raised them by 1, 5 and 19% (up to 0.65 eV), which closed under a fifth of that difference. A second search, twice as hard and from another seed, ended over 0.05 eV a cell above or below the first in 3 of 78 plain overlayers, and in 33 of 76 rebuilt layers. Those 33 differed by a median 3% of the mean reaction energy (0.04 eV), and four by over 10%. On the same structures and one k-point, VASP differed from our DFT code by a mean 0.7% in both 173 reaction energies (0.01 eV) and 100 removal energies (0.03 eV).", "lowest_structure_in_r²SCAN+rVV10": "The added atoms lie on the surface, and break none of its back bonds.", "reaction_energies_eV (negative is downhill)": [{"reaction": "1/2 Cl₂(g) → Cl(surface)", "mean_from_the_starting_surface": {"r²SCAN+rVV10": -2.49, "RPBE": -2.01, "rev-vdW-DF2": -2.29}, "methods_on_its_sign": "they agree", "mean_from_4_to_6_in_the_cell": {"r²SCAN+rVV10": -2.46, "RPBE": -1.91, "rev-vdW-DF2": -2.26}}, {"reaction": "Cl(g) → Cl(surface)", "mean_from_the_starting_surface": {"r²SCAN+rVV10": -3.8, "RPBE": -3.3, "rev-vdW-DF2": -3.7}, "methods_on_its_sign": "they agree"}, {"reaction": "HCl(g) → Cl(surface) + 1/2 H₂(g)", "mean_from_the_starting_surface": {"r²SCAN+rVV10": -1.53, "RPBE": -1.1, "rev-vdW-DF2": -1.43}, "methods_on_its_sign": "they agree"}], "taking_off_an_atom": {"about": "The energy to take one atom of the surface into the gas, alone or with ligands from within 5 Å. PET-MAD-S ranked up to 12 unlike atoms that have enough within that reach, mostly with only their own and the nearest others, and DFT relaxed what the easiest of those left behind. That had no further search, so each value is an upper bound on its reaction's energy in this cell. A lone atom was taken from a modified site. Bonds and moves are net changes, since a like atom can drop into the hole. Only these products were tried.", "from_this_surface": [{"leaves_as": "AlCl(g)", "its_unpaired_electrons_in_r²SCAN+rVV10": 0, "energy_eV": {"r²SCAN+rVV10": 2.55, "RPBE": 1.49, "rev-vdW-DF2": 1.99}, "methods_on_the_sign": "they agree", "bonds_cut": {"Al–Al": 7, "Al–Cl": 2}, "its_ligands": "It had 1 of its 1 ligand already.", "atoms_tried": 5, "largest_move_of_the_rest_Å": 0.16, "with_the_rest_in_its_lowest_known_form": {"about": "Another calculation reached a lower structure of the remaining atoms, by taking AlCl₃ off the surface with added Cl (8 in the cell). Getting there from this one may take several hops, which weren't calculated.", "energy_eV": {"r²SCAN+rVV10": 2.44, "RPBE": 1.2, "rev-vdW-DF2": 1.76}}}, {"leaves_as": "AlCl₃(g)", "its_unpaired_electrons_in_r²SCAN+rVV10": 0, "energy_eV": {"r²SCAN+rVV10": 1.73, "RPBE": 0.52, "rev-vdW-DF2": 1.45}, "methods_on_the_sign": "they agree", "bonds_cut": {"Al–Al": 7, "Al–Cl": 3}, "its_ligands": "It had 2 of its 3 ligands, and took 1 from other atoms.", "atoms_tried": 4, "largest_move_of_the_rest_Å": 0.1, "with_the_rest_in_its_lowest_known_form": {"about": "Another calculation reached a lower structure of the remaining atoms, by taking AlCl off the surface with added Cl (4 in the cell). Getting there from this one may take several hops, which weren't calculated.", "energy_eV": {"r²SCAN+rVV10": 1.63, "RPBE": 0.41, "rev-vdW-DF2": 1.4}}}], "from_the_starting_surface": [{"leaves_as": "Al(g)", "its_unpaired_electrons_in_r²SCAN+rVV10": 1, "energy_eV": {"r²SCAN+rVV10": 3.92, "RPBE": 3.27, "rev-vdW-DF2": 3.48}, "methods_on_the_sign": "they agree", "bonds_cut": {"Al–Al": 7}, "atoms_tried": 3, "largest_move_of_the_rest_Å": 0.09}]}, "the_modified_layer": {"about": "All in r²SCAN+rVV10, as means over each group. For the surface's own atoms, two numbers are the values before and after the modification. Bonds are judged by distance. A back bond joins two of the starting surface's atoms, other than H and terminal groups, and counts as broken once it's 25% longer or another atom has gone into it. ICOHP (more negative for a stronger covalent bond, and not a bond energy) and the bond order ICOBI come from our DFT code's own, still provisional projection, and compare only between bonds of the same elements. Bader's charges are left out where their basins are in doubt. Löwdin's depend on the projection, and show only trends.", "added_atoms": [{"atoms": "4 Cl, bonded to 2 Al", "height_over_those_Å": 1.85, "Bader_charge_e": -0.88, "Löwdin_charge_e": -0.15, "Cl–Al": {"length_Å": 2.354, "range_Å": [2.28, 2.43], "ICOHP_eV": -4.03, "ICOBI": 0.5}}, {"atoms": "2 Cl, bonded to 1 Al", "height_over_those_Å": 2.15, "Bader_charge_e": -0.83, "Löwdin_charge_e": -0.28, "Cl–Al": {"length_Å": 2.151, "ICOHP_eV": -6.54, "ICOBI": 0.8}}], "lowest_and_highest_added_atom_over_the_starting_top_Å": [1.87, 2.22], "mean_distance_to_the_nearest_like_added_atom_Å": {"Cl": 3.57}, "the_surface's_atoms": [{"atoms": "6 Al, bonded to 1 Cl of the added atoms", "rise_Å": -0.03, "Bader_charge_e": [-0.07, 0.48], "change_of_Löwdin_charge_e": 0.21, "back_bonds_an_atom": {"before": 7.0, "kept": 7.0}, "kept_back_bonds": {"to": "Al", "length_Å": [2.789, 2.785], "ICOHP_eV": [-2.21, -2.08], "ICOBI": [0.37, 0.306]}}, {"atoms": "2 Al, bonded to 2 Cl of the added atoms", "rise_Å": 0.12, "Bader_charge_e": [-0.07, 0.78], "change_of_Löwdin_charge_e": 0.33, "back_bonds_an_atom": {"before": 7.0, "kept": 7.0}, "kept_back_bonds": {"to": "Al", "length_Å": [2.789, 2.858], "ICOHP_eV": [-2.21, -1.75], "ICOBI": [0.371, 0.26]}}], "broken_back_bonds_in_the_cell": 0}, "levels_eV": {"work_function_before_and_after": {"r²SCAN+rVV10": [4.18, 5.15], "RPBE": [4.03, 5.01], "rev-vdW-DF2": [4.26, 5.26]}, "its_change": {"r²SCAN+rVV10": 0.97, "RPBE": 0.99, "rev-vdW-DF2": 1.0}}, "other_structures": {"others_that_r²SCAN+rVV10_relaxed_to_within_0.01_to_0.2_eV_a_cell": 6, "some_with_other_sites_or_bonds (which needn't be the next lowest)": [{"r²SCAN+rVV10_energy_above_this_one_eV_a_cell": 0.09, "added_atoms": "4 Cl bonded to 1 Al; 2 Cl bonded to 2 Al, with at least one of those over 0.6 Å above it. Broken bonds of the surface's own: 7."}]}, "structure": {"about": "Relaxed in r²SCAN+rVV10, in Cartesian Å, and without its 40 deepest atoms.", "cell": [[11.281, 0.0, 0.0], [0.0, 7.977, 0.0], [0.0, 0.0, 29.0]], "added": ["Cl 2.82 0.00 14.04", "Cl 8.46 3.99 14.04", "Cl 10.15 7.97 13.68", "Cl 4.51 3.99 13.68", "Cl 1.14 3.99 13.68", "Cl 6.78 0.00 13.68"], "others": ["Al 2.82 3.99 11.94", "Al 8.46 7.98 11.94", "Al 2.82 7.98 11.89", "Al 8.46 3.99 11.89", "Al 0.04 7.98 11.73", "Al 5.68 3.99 11.73", "Al 11.24 3.99 11.73", "Al 5.60 7.98 11.73", "Al 9.85 5.98 10.48", "Al 1.43 5.98 10.48", "Al 4.21 2.00 10.48", "Al 9.85 1.99 10.48", "Al 1.43 2.00 10.48", "Al 4.21 5.98 10.48", "Al 7.07 1.99 10.48", "Al 7.07 5.98 10.48", "Al 8.46 3.99 9.03", "Al 2.82 7.98 9.03", "Al 2.82 3.99 8.99", "Al 8.46 7.98 8.99", "Al 11.26 7.98 8.97", "Al 5.62 3.99 8.97", "Al 0.02 3.99 8.97", "Al 5.66 7.98 8.97"]}, "run_times": ["r²SCAN+rVV10 relaxation of the starting surface in our DFT code, with other functionals' single points (64 atoms): 290 s on 16 vCPUs (AMD EPYC).", "r²SCAN+rVV10 relaxations of a gas in our DFT code, with other functionals' single points, 7 runs (1 to 4 atoms): 29 to 1,029 s each on 8 vCPUs (AMD EPYC).", "relaxations with the treatment undone, on the learned potential PET-MAD-S (1.6): 43 s on 32 vCPUs (AMD EPYC 9755).", "r²SCAN+rVV10 relaxations of the surfaces that products leave behind, in our DFT code, with other functionals' single points, 2 runs (63 to 68 atoms): 539 to 747 s each on 32 vCPUs (AMD EPYC).", "basin hopping on the learned potentials PET-MAD-XS and PET-MAD-S (1.6), 2 runs (70 atoms): 783 to 926 s each on 16 vCPUs (AMD EPYC).", "random changes to structures, with no calculation: 5 s on 4 vCPUs (AMD EPYC).", "relaxations with a learned potential, and not DFT, 3 runs (70 atoms): 1 to 30 s each on one shared H100.", "r²SCAN+rVV10 relaxations of a coverage's candidates in our DFT code, with other functionals' single points (70 atoms): 827 s on 32 vCPUs (AMD EPYC)."]}